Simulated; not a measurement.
{"formula": "Mg2PtSi", "space_group": "P6_3/mmc", "property": "surface energy and work function", "of": {"face": "(1 0 -1 0)", "termination": "half a plane of Si, with Mg2Pt at 1.23 Å beneath it as cut"}, "method": {"name": "r²SCAN on a slab", "program": "dft", "known_error": "In our r²SCAN tests, work functions were 0.2 eV too low on average and up to 0.7 (37 faces of 16 crystals), and five elements' mean surface energies within 21% of measurement; compounds' are untested."}, "notes": ["Those differ slightly, which adds to the error of any difference between the runs, and can by itself fail a check.", "The surface stress is rough: in our test on one face of a metal, it went from 0.8 to 1.9 N/m with the mesh and the thickness.", "The cut leaves half of one plane on each side, and a face that ends in a whole plane can have very different values.", "The cut breaks 22.0 Mg–Si (2.84 Å), 11.0 Mg–Pt (2.84 Å), 5.5 Mg–Mg (2.86 Å) and 5.5 Pt–Si (2.47 Å) bonds per nm², for the two new faces together.", "The slab is bare and stoichiometric. A learned potential (PET-OMat) chose its cut and starting positions, from which r²SCAN relaxed it. A reconstruction may have been missed, and no other thickness was tried.", "The values leave out spin–orbit coupling."], "structure": {"cell": {"a": 4.274, "c": 8.521}, "sites": [["Mg", "4f", "1/3", "2/3", 0.5848], ["Pt", "2c", "1/3", "2/3", 0.25], ["Si", "2b", 0, 0, 0.25]], "relaxed_in": "r²SCAN", "starting_structure": "a measured one from the Crystallography Open Database", "slab": {"atoms": 24, "thickness_A": 11.1, "surface_cell": {"a": 4.27, "b": 8.52, "gamma": 90.0}}}, "values": {"surface_energy_J_per_m2": 1.15, "work_function_eV": 4.24, "tensile_surface_stress_averaged_over_directions_N_per_m": 2.2, "outer_atoms_move_out_from_slab_middle_A": {"Si": -0.22}}, "ground_state": {"method": "r²SCAN", "program": "dft", "energy_above_hull_meV_per_atom": 0, "magnetic_order": "none"}, "notes_on_the_results": {"notes": ["Another cut of this face gives 1.28 J/m², as the mean of its two sides."]}, "run_times": {"this_property": ["The learned potential PET-OMat, first guess at the structure, which DFT may not use (8 atoms): 8 s on 4 vCPUs (Intel Xeon).", "The learned potential PET-OMat, screening and relaxations of candidate slabs, 3 runs (at most 112 atoms): from 52 s (1 face) to 7.5 min (13 faces) on 16 vCPUs (AMD EPYC), summing to 9.3 min.", "r²SCAN relaxation in a fixed cell, 4 runs (cell with vacuum, 5 steps): from 10 s (16 atoms, 81 k-points) to 43 s (32 atoms, 36 k-points) on 16 vCPUs (AMD EPYC), summing to 1.9 min.", "r²SCAN single point (16 atoms, 169 k-points, cell with vacuum): 23 s on 4 vCPUs (AMD EPYC).", "r²SCAN single point, 3 runs (8 atoms): from 14 s (1,352 k-points) to 77 s (1,560 k-points) on 4 vCPUs (AMD EPYC), summing to 2.3 min.", "r²SCAN single point, 3 runs (cell with vacuum): from 26 s (24 atoms, 91 k-points) to 48 s (32 atoms, 78 k-points) on 16 vCPUs (AMD EPYC), summing to 1.8 min.", "Together these used 3.7 vCPU-hours.", "These runs were for 4 cuts of its faces together."]}}